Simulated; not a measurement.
{"formula": "SrCO3", "space_group": "Pnma", "property": "the elastic constants, and the bulk, shear and Young's moduli", "method": {"name": "small strains, starting from the crystal as relaxed in PBE+D3", "program": "our DFT code", "run_in": "PBE+D3", "as_run": ["Our DFT code strained the relaxed crystal, in PBE+D3."], "by_quantity": ["bulk modulus: PBE+D3, Hill's mean"], "in_general": "The cell is strained slightly along each independent direction, its atoms are relaxed, and the elastic constants are read from the stresses, in the ground state's own method and magnetic order. The moduli are Hill's means for a dense polycrystal at 0 K. They say how a perfect crystal gives at first, and nothing of when it yields or breaks. Our DFT code, VASP or ABINIT gives the forces and stresses, and our own scripts fit the constants to them. Outside our DFT code they also relax the atoms, and they correct VASP's stress for its cutoff."}, "notes": ["Our DFT code strained the relaxed crystal, in PBE+D3."], "values": {"bulk_modulus_in_GPa": 61, "shear_modulus_in_GPa": 31, "Young's_modulus_in_GPa": 79}, "structure": {"cell": {"a": 6.029, "b": 5.129, "c": 8.429}, "sites": [["Sr", "4c", 0.2433, 0.25, 0.0837], ["C", "4c", 0.086, 0.25, 0.741], ["O", "4c", 0.0957, 0.25, 0.5877], ["O", "8d", 0.0868, 0.0314, 0.8183]], "relaxed_in": "PBE+D3", "starting_structure": "a measured one from the Crystallography Open Database"}, "notes_on_the_results": {"notes": ["Elastic constants in GPa (atoms relaxed under strains of about 1%, x along a and y in the plane of a and b): C₁₁ = 73.6, C₁₂ = 31.7, C₁₃ = 41.5, C₂₂ = 147, C₂₃ = 53.8, C₃₃ = 102, C₄₄ = 35.5, C₅₅ = 33.5, C₆₆ = 25.3.", "A polycrystal, by Hill's mean: bulk modulus 61.1 GPa, shear modulus 30.8 GPa, Young's modulus 79.0 GPa, Poisson's ratio 0.28."]}, "run_times": {"this_calculation": ["Our DFT code, PBE+D3 relaxation in a fixed cell for the elastic constants, 6 runs (20 atoms, 72 k-points): from 13 s to 31 s (both of those: 6 steps) on 16 vCPUs, summing to 1.7 min.", "Our DFT code, PBE+D3 relaxation in a fixed cell for the elastic constants (20 atoms, 72 k-points, 4 steps): 14 s on 4 vCPUs (AMD EPYC).", "Together these used 28 vCPU-minutes."]}}